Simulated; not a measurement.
{"formula": "Ba3ThSe7", "space_group": "Imm2", "property": "relaxed structure and ground state", "method": {"name": "r²SCAN", "program": "VASP 6.6.1", "in_general": "The crystal is relaxed with density functional theory in VASP, a plane-wave PAW code, using r²SCAN, a meta-GGA functional, with spin. DFT starts from a learned potential's guess (PET-MAD or PET-OMat) where that lies near the starting structure, and from the starting structure too where the guess goes far. A few collinear magnetic orders are tried wherever a moment survives, and the relaxation keeps the starting symmetry unless such an order lowers it. All this is at 0 K, for perfectly ordered crystals, without zero-point energy, spin–orbit coupling, a Hubbard U or long-range dispersion forces. VASP gives the energies, forces and stresses, and our own optimiser moves the atoms and the cell, with the stress corrected for the finite cutoff."}, "notes": ["Thorium has no stable isotope, so this crystal is radioactive."], "structure": {"cell": {"a": 5.856, "b": 12.576, "c": 9.604}, "sites": [["Ba", "2a", 0, 0, 0], ["Ba", "4d", 0, 0.2606, 0.2918], ["Th", "2b", 0, 0.5, 0.9075], ["Se", "2a", 0, 0, 0.3485], ["Se", "4c", 0.2969, 0, 0.6988], ["Se", "4d", 0, 0.2675, 0.9483], ["Se", "4d", 0, 0.4054, 0.6123]], "relaxed_in": "r²SCAN", "starting_structure": "a calculated one from the Materials Project", "before_relaxation": {"space_group": "Imm2", "cell": {"a": 5.867, "b": 12.618, "c": 9.625}, "sites": [["Ba", "2a", 0, 0, 0], ["Ba", "4d", 0, 0.2606, 0.2925], ["Th", "2b", 0, 0.5, 0.9085], ["Se", "2a", 0, 0, 0.35], ["Se", "4c", 0.2969, 0, 0.6985], ["Se", "4d", 0, 0.268, 0.9487], ["Se", "4d", 0, 0.4057, 0.614]]}}, "values": {"volume_Å3_per_atom": 32.15, "density_g_per_cm3": 5.62, "formation_energy_eV_per_atom": -1.915, "cohesive_energy_eV_per_atom": 4.62, "band_gap_eV": 1.25, "least_direct_gap_eV": 1.27, "magnetic_order": "none"}, "notes_on_the_results": {"notes": ["Relaxed Ba₃ThSe₇: space group Imm2, 11 atoms in the primitive cell, 32.15 Å³ per atom, 5.62 g/cm³", "Neighbours: Ba1 has 9 Se at 3.34 to 3.40 Å. Ba2 has 9 Se at 3.30 to 3.99 Å. Th has 8 Se at 2.95 to 3.08 Å. Se1 has 2 Th at 2.98 Å (158° apart) and 3 Ba (2 at 3.32 and 1 at 3.35 Å). Se2 has 1 Se at 2.38 Å, 1 Th at 3.04 Å and 3 Ba (2 at 3.36 and 1 at 3.37 Å). Se3 has 1 Th at 2.95 Å and 4 Ba (1 at 3.30, 2 at 3.31 and 1 at 3.40 Å). Se4 has 1 Se at 2.38 Å, 1 Th at 3.08 Å and 5 Ba (2 at 3.34, 1 at 3.58 and 2 at 3.99 Å).", "Formation energy: −1.915 eV per atom, from bcc Ba (space group Im-3m), fcc Th (space group Fm-3m) and trigonal Se (space group P3_121).", "Magnetism: no moments survive from a start with parallel spins.", "Band gap (r²SCAN): 1.25 eV, indirect, from a point near k = (0.51, 0, 0) to the zone-boundary point k = (0.5, 0.5, 0). At their nearest, the two edges' k-points lie 0.25 Å⁻¹ apart. The least direct gap is 1.27 eV, at a point near k = (0.5, 0, 0). Here k is in the reciprocal axes of the conventional cell."]}, "run_times": {"this_calculation": ["VASP, r²SCAN single point, 2 runs (11 atoms): 2.5 min (72 k-points) and 6.0 min (24 k-points, spin-polarised, light settings) on 4 vCPUs (AMD EPYC).", "The learned potential PET-OMat, finite-difference Hessian to precondition DFT's relaxation (11 atoms): 11 s on 4 vCPUs (Intel Xeon).", "VASP, r²SCAN relaxation (11 atoms, 24 k-points, 4 steps): 3.6 min on 16 vCPUs (AMD EPYC).", "VASP, r²SCAN single point with band energies (11 atoms, 32 k-points, bands at 93 k-points): 9.0 min on 4 vCPUs (AMD EPYC).", "Together these used 2.2 vCPU-hours."]}}